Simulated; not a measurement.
{"material": "TiAl(101) on RuB₂(210) (ruthenium diboride structure)", "family": "metal films on ceramics with which they would react", "design": {"metal": "TiAl(101)", "substrate": "RuB2(210)"}, "interface": "TiAl(101) on RuB₂(210) (ruthenium diboride structure)", "metal_structure": "L1₀", "model": "A clean film on a clean face, at 0 K. It is strained to a common cell with at least six of its atoms to a layer, and never to a smaller one or a multiple of that, even where the two lattices match, so it usually meets the face at many different sites. The work of adhesion is the work to part them, or twice the metal's surface energy if that is less. The contact angle follows from it by the Young–Dupré equation.", "method": "r²SCAN+rVV10 with PAW at 450 eV, in the DFT code. The learned potential PET-MAD searched for the face's reconstruction and the film's placing, and DFT relaxed the lowest that it found, with the ceramic's lower half held and the film's outer layers rigid. There is no dipole correction. Each material's crystal and surface energy, and an insulator's band edges, were calculated once beforehand, and aren't among this design's timed runs.", "check_against_measurements": {"summary": "This method failed its check. On 45 pairs that would react, changes in the work of adhesion were 1.3 J/m² from those of liquid drops, mostly read at second hand, where 0.45 was allowed and predicting none gives 0.94. Under half of the large changes had the right sign. The drops' works were divided by 0.78, for temperature. A real drop lies on the products of its reaction, while this film lies on the unreacted crystal. The angle was not scored, and the height and any barrier are unchecked.", "properties": {}}, "known_limit": "The work to part is the strained film's, while the metal's surface energy is the unstrained one. The contact angle, the cap on the work of adhesion and any interface energy therefore mix the two, and may be biased where the strain changes the film's area by over 5%, as it does in this cell. The size of that bias wasn't calculated.", "warnings": ["The film is perfectly ordered, and none of its elements is let gather at a face. Its contact angle is only formal."], "caution": "Some of these results are doubtful; see the notes after them.", "work_of_adhesion_J_per_m2": 3.96, "work_to_part_J_per_m2": 3.96, "work_to_part_before_sides_relax_J_per_m2": 5.13, "work_to_part_by_PET_MAD_J_per_m2": 3.58, "given_back_as_sides_relax_J_per_m2": {"film": 0.64, "ceramic": 0.53}, "contact_angle_degrees": 21, "metal_surface_energy_J_per_m2": 2.05, "ceramic_surface_energy_mean_of_both_faces_J_per_m2": 2.87, "first_layer_above_highest_ceramic_atom_angstrom": 1.35, "first_layer_to_nearest_ceramic_atom": {"Al–B": {"least_angstrom": 2.15, "mean_angstrom": 2.38, "film_atoms": 6, "film_atoms_near_the_least": 5, "near_means_within_angstrom": 0.35}, "Al–Ru": {"least_angstrom": 2.33, "mean_angstrom": 2.67, "film_atoms": 6, "film_atoms_near_the_least": 3, "near_means_within_angstrom": 0.35}, "Ti–B": {"least_angstrom": 2.22, "mean_angstrom": 2.37, "film_atoms": 6, "film_atoms_near_the_least": 5, "near_means_within_angstrom": 0.35}, "Ti–Ru": {"least_angstrom": 2.57, "mean_angstrom": 2.91, "film_atoms": 6, "film_atoms_near_the_least": 3, "near_means_within_angstrom": 0.35}}, "in_the_top_angstrom_of_a_cell_of_the_bare_face": "4 B and 2 Ru", "area_angstrom2": 78.3, "film_principal_strains": [-0.0168, -0.0414], "angle_as_laid_between_film_shortest_in_plane_bond_and_face_shortest_repeat_degrees": 0.0, "k_mesh": [3, 3, 1], "crystals": ["RuB₂ is indexed in Pmmn, with a = 2.862 Å, b = 4.634 Å, c = 4.035 Å, as DFT relaxed it. It started from the Crystallography Open Database's entry 1510818, which PET-MAD relaxed first.", "TiAl is indexed in P4/mmm, with a = 2.806 Å, c = 4.057 Å, as DFT relaxed it. It started from the Materials Project's entry mp-1953, which PET-MAD relaxed first."], "structure_relaxed_by_PET_MAD": {"cell_angstrom": [[0.0, 8.07, 0.0], [-9.7, 0.0, 0.0], [0.0, 0.0, 27.298]], "elements": ["B", "B", "Ru", "Ru", "B", "B", "B", "B", "Ru", "Ru", "B", "B", "B", "B", "Ru", "Ru", "B", "B", "B", "B", "Ru", "Ru", "B", "B", "B", "B", "Ru", "Ru", "B", "B", "B", "B", "Ru", "Ru", "B", "B", "B", "B", "Ru", "Ru", "B", "B", "B", "B", "Ru", "Ru", "B", "B", "B", "B", "Ru", "Ru", "B", "B", "B", "B", "Ru", "Ru", "B", "B", "B", "B", "Ru", "Ru", "B", "B", "B", "B", "Ru", "Ru", "B", "B", "Ti", "Ti", "Ti", "Ti", "Ti", "Ti", "Al", "Al", "Al", "Al", "Al", "Al", "Ti", "Ti", "Ti", "Ti", "Ti", "Ti", "Al", "Al", "Al", "Al", "Al", "Al", "Ti", "Ti", "Ti", "Ti", "Ti", "Ti", "Al", "Al", "Al", "Al", "Al", "Al", "Ti", "Ti", "Ti", "Ti", "Ti", "Ti", "Al", "Al", "Al", "Al", "Al", "Al"], "positions_angstrom": [[-7.988, 1.5, 5.5], [-7.988, 5.534, 5.5], [-8.776, 3.485, 5.869], [-8.776, 7.52, 5.869], [-9.63, 1.512, 5.984], [-9.63, 5.547, 5.984], [-5.334, 2.608, 6.213], [-5.334, 6.643, 6.213], [-6.236, 0.641, 6.396], [-6.236, 4.676, 6.396], [-7.038, 2.615, 6.495], [-7.038, 6.65, 6.495], [-2.745, 1.476, 6.889], [-2.745, 5.511, 6.889], [-3.625, 3.441, 7.104], [-3.625, 7.476, 7.104], [-4.446, 1.464, 7.191], [-4.446, 5.499, 7.191], [-0.1, 2.601, 7.428], [-0.1, 6.636, 7.428], [-1.004, 0.619, 7.597], [-1.004, 4.654, 7.597], [-1.827, 2.602, 7.948], [-1.827, 6.637, 7.948], [-7.137, 1.472, 8.132], [-7.137, 5.507, 8.132], [-7.993, 3.432, 8.489], [-7.993, 7.467, 8.489], [-8.879, 1.478, 8.654], [-8.879, 5.513, 8.654], [-4.507, 2.572, 8.816], [-4.507, 6.607, 8.816], [-5.375, 0.616, 9.084], [-5.375, 4.651, 9.084], [-6.242, 2.572, 9.351], [-6.242, 6.607, 9.351], [-1.871, 1.463, 9.499], [-1.871, 5.498, 9.499], [-2.75, 3.409, 9.803], [-2.756, 7.451, 9.795], [-3.633, 1.449, 10.092], [-3.614, 5.508, 10.078], [-8.903, 2.558, 10.194], [-8.897, 6.602, 10.19], [-0.116, 0.602, 10.349], [-0.126, 4.644, 10.314], [-0.953, 2.557, 10.686], [-0.952, 6.607, 10.678], [-6.222, 1.457, 10.95], [-6.192, 5.493, 10.949], [-7.094, 3.418, 11.151], [-7.07, 7.433, 11.222], [-7.975, 1.451, 11.399], [-7.976, 5.491, 11.357], [-3.694, 2.515, 11.635], [-3.621, 6.556, 11.683], [-4.546, 0.541, 11.933], [-4.412, 4.568, 11.872], [-5.432, 2.564, 12.385], [-5.365, 6.489, 12.346], [-1.032, 1.466, 12.248], [-1.058, 5.505, 12.185], [-1.901, 3.424, 12.415], [-1.839, 7.54, 12.412], [-2.803, 1.478, 12.846], [-2.652, 5.526, 12.942], [-7.937, 2.519, 12.959], [-8.008, 6.445, 12.966], [-8.936, 0.511, 12.952], [-9.014, 4.472, 12.845], [-0.073, 2.541, 13.308], [-0.087, 6.484, 13.323], [-6.326, 9.814, 14.591], [-11.203, 9.698, 14.72], [-6.356, 7.167, 14.469], [-11.21, 6.987, 14.958], [-6.418, 12.49, 13.703], [-11.019, 12.469, 14.79], [-3.864, 11.156, 14.4], [-8.605, 11.116, 15.035], [-3.891, 8.418, 14.558], [-8.722, 8.425, 15.287], [-4.01, 5.694, 14.67], [-8.612, 5.763, 15.018], [-3.087, 9.786, 17.057], [-7.81, 9.801, 17.27], [-3.102, 7.072, 17.122], [-7.846, 7.066, 17.26], [-3.017, 12.456, 17.063], [-7.814, 12.459, 17.183], [-5.443, 11.143, 16.982], [-10.297, 11.093, 17.158], [-5.475, 8.433, 17.015], [-10.356, 8.432, 17.236], [-5.475, 5.738, 17.024], [-10.296, 5.718, 17.194], [-4.619, 9.772, 19.49], [-9.47, 9.772, 19.49], [-4.619, 7.082, 19.49], [-9.47, 7.082, 19.49], [-4.619, 12.462, 19.49], [-9.47, 12.462, 19.49], [-7.044, 11.117, 19.49], [-11.894, 11.117, 19.49], [-7.044, 8.427, 19.49], [-11.894, 8.427, 19.49], [-7.044, 5.737, 19.49], [-11.894, 5.737, 19.49], [-6.189, 9.772, 21.798], [-11.039, 9.772, 21.798], [-6.189, 7.082, 21.798], [-11.039, 7.082, 21.798], [-6.189, 12.462, 21.798], [-11.039, 12.462, 21.798], [-3.764, 11.117, 21.798], [-8.614, 11.117, 21.798], [-3.764, 8.427, 21.798], [-8.614, 8.427, 21.798], [-3.764, 5.737, 21.798], [-8.614, 5.737, 21.798]]}, "structure_relaxed_by_DFT": {"cell_angstrom": [[0.0, 8.07, 0.0], [-9.7, 0.0, 0.0], [0.0, 0.0, 27.298]], "elements": ["B", "B", "Ru", "Ru", "B", "B", "B", "B", "Ru", "Ru", "B", "B", "B", "B", "Ru", "Ru", "B", "B", "B", "B", "Ru", "Ru", "B", "B", "B", "B", "Ru", "Ru", "B", "B", "B", "B", "Ru", "Ru", "B", "B", "B", "B", "Ru", "Ru", "B", "B", "B", "B", "Ru", "Ru", "B", "B", "B", "B", "Ru", "Ru", "B", "B", "B", "B", "Ru", "Ru", "B", "B", "B", "B", "Ru", "Ru", "B", "B", "B", "B", "Ru", "Ru", "B", "B", "Ti", "Ti", "Ti", "Ti", "Ti", "Ti", "Al", "Al", "Al", "Al", "Al", "Al", "Ti", "Ti", "Ti", "Ti", "Ti", "Ti", "Al", "Al", "Al", "Al", "Al", "Al", "Ti", "Ti", "Ti", "Ti", "Ti", "Ti", "Al", "Al", "Al", "Al", "Al", "Al", "Ti", "Ti", "Ti", "Ti", "Ti", "Ti", "Al", "Al", "Al", "Al", "Al", "Al"], "positions_angstrom": [[-7.988, 1.5, 5.5], [-7.988, 5.534, 5.5], [-8.776, 3.485, 5.869], [-8.776, 7.52, 5.869], [-9.63, 1.512, 5.984], [-9.63, 5.547, 5.984], [-5.334, 2.608, 6.213], [-5.334, 6.643, 6.213], [-6.236, 0.641, 6.396], [-6.236, 4.676, 6.396], [-7.038, 2.615, 6.495], [-7.038, 6.65, 6.495], [-2.745, 1.476, 6.889], [-2.745, 5.511, 6.889], [-3.625, 3.441, 7.104], [-3.625, 7.476, 7.104], [-4.446, 1.464, 7.191], [-4.446, 5.499, 7.191], [-0.1, 2.601, 7.428], [-0.1, 6.636, 7.428], [-1.004, 0.619, 7.597], [-1.004, 4.654, 7.597], [-1.827, 2.602, 7.948], [-1.827, 6.637, 7.948], [-7.137, 1.472, 8.132], [-7.137, 5.507, 8.132], [-7.993, 3.432, 8.489], [-7.993, 7.467, 8.489], [-8.879, 1.478, 8.654], [-8.879, 5.513, 8.654], [-4.507, 2.572, 8.816], [-4.507, 6.607, 8.816], [-5.375, 0.616, 9.084], [-5.375, 4.651, 9.084], [-6.242, 2.572, 9.351], [-6.242, 6.607, 9.351], [-1.871, 1.463, 9.499], [-1.871, 5.498, 9.499], [-2.743, 3.421, 9.796], [-2.74, 7.464, 9.789], [-3.633, 1.462, 10.084], [-3.613, 5.521, 10.076], [-8.902, 2.564, 10.19], [-8.901, 6.602, 10.191], [-0.111, 0.604, 10.359], [-0.122, 4.642, 10.334], [-0.951, 2.558, 10.684], [-0.956, 6.609, 10.69], [-6.212, 1.47, 10.931], [-6.189, 5.506, 10.926], [-7.09, 3.437, 11.132], [-7.081, 7.459, 11.19], [-7.961, 1.474, 11.388], [-7.966, 5.501, 11.348], [-3.704, 2.526, 11.634], [-3.629, 6.593, 11.682], [-4.537, 0.563, 11.917], [-4.399, 4.602, 11.882], [-5.426, 2.587, 12.387], [-5.405, 6.502, 12.351], [-1.017, 1.475, 12.249], [-1.032, 5.504, 12.202], [-1.876, 3.423, 12.437], [-1.815, 7.536, 12.454], [-2.782, 1.473, 12.824], [-2.656, 5.522, 12.903], [-7.893, 2.516, 12.963], [-7.923, 6.445, 12.963], [-8.913, 0.508, 12.957], [-8.973, 4.5, 12.874], [-0.045, 2.544, 13.313], [-0.027, 6.491, 13.332], [-6.306, 9.828, 14.608], [-11.181, 9.706, 14.748], [-6.319, 7.17, 14.528], [-11.18, 7.012, 14.944], [-6.39, 12.473, 13.694], [-10.973, 12.477, 14.767], [-3.832, 11.149, 14.39], [-8.569, 11.116, 15.046], [-3.863, 8.417, 14.519], [-8.67, 8.434, 15.268], [-3.972, 5.698, 14.681], [-8.565, 5.775, 15.036], [-3.106, 9.78, 17.026], [-7.833, 9.798, 17.284], [-3.127, 7.075, 17.084], [-7.866, 7.064, 17.277], [-3.023, 12.446, 17.042], [-7.854, 12.46, 17.221], [-5.462, 11.14, 17.003], [-10.312, 11.092, 17.153], [-5.489, 8.437, 17.021], [-10.361, 8.43, 17.216], [-5.484, 5.732, 17.001], [-10.315, 5.718, 17.196], [-4.653, 9.77, 19.487], [-9.503, 9.77, 19.487], [-4.653, 7.08, 19.487], [-9.503, 7.08, 19.487], [-4.653, 12.46, 19.487], [-9.503, 12.46, 19.487], [-7.078, 11.115, 19.487], [-11.928, 11.115, 19.487], [-7.078, 8.425, 19.487], [-11.928, 8.425, 19.487], [-7.078, 5.735, 19.487], [-11.928, 5.735, 19.487], [-6.223, 9.77, 21.794], [-11.073, 9.77, 21.794], [-6.223, 7.08, 21.794], [-11.073, 7.08, 21.794], [-6.223, 12.46, 21.794], [-11.073, 12.46, 21.794], [-3.798, 11.115, 21.794], [-8.648, 11.115, 21.794], [-3.798, 8.425, 21.794], [-8.648, 8.425, 21.794], [-3.798, 5.735, 21.794], [-8.648, 5.735, 21.794]]}, "notes_on_the_results": {"warnings": ["The first layer has been pulled out of shape. For 1 of its 6 Ti, the nearest atom of the film's other layers is 3.68 Å away, against 2.79 Å as it was laid. Parting the film just behind that layer wasn't calculated.", "By PET-MAD's energies of known phases, these two would react, by 0.59 eV an atom. This is their contact before any new phase has grown."]}, "run_times": ["search of a film's placings with PET-MAD (120 atoms): 123 s on 16 vCPUs (AMD EPYC).", "r²SCAN+rVV10 relaxation of a slab, 5 runs (48 to 120 atoms): 29 to 291 s each on 16 vCPUs (AMD EPYC, Intel Xeon)."]}